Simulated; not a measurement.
{"formula": "Zr3Ag2Zn", "space_group": "P4/mmm", "property": "orbital make-up of the electronic states", "method": {"name": "r²SCAN, with Löwdin's projections of the states", "program": "our DFT code", "known_error": "In our tests on 61 crystals, our DFT code and VASP agreed within 0.05 eV on a centre and 1 point on a share nine times in ten, but another choice of orbitals often changes a share by 10 to 60% of itself, and typically moves a centre by 0.1 eV, or by 0.3 for an early metal's d and 0.7 for a metal's p."}, "notes": ["Our DFT code projects the states on free atoms' orbitals, made orthogonal by Löwdin's method, and our own script averages over energy, so counts and shares are approximate.", "A shell's centre is the mean energy of the middle 80% of its filled states, over all its element's atoms, and its marks are the means around their 10% and 90% points. Its count includes its share of the bonds, so a formally empty shell has one too.", "In our tests against measurement (in arXiv:1505.05245 and arXiv:2007.11150), r²SCAN put the d states of Zn and Cd 1.6 to 3.2 eV too high.", "Energies are from the Fermi level, and states are counted down to −12 eV, or −17 for Zr 4d and Zn 3d. A shell may have gaps between its marks, so its centre is a mean and needn't be a level. Weight in a distant band can pull a mark far out, and the centre too.", "Densities of states are of both spins, and are converged to about 5%, except beside narrow peaks and in dips. Those at the Fermi level are averaged over about 0.1 eV, so beside a steep edge they take in its tail.", "The rest of the states lies in shells that aren't named, such as most elements' outer s, or in no orbital, as between the atoms. Most metals' empty p shells aren't projected on, so their neighbours' counts and shares take in part of that weight.", "The remaining notes are on the crystal's structure and ground state.", "r²SCAN can give a metal moments that are too large, or that the real one lacks, and can choose the wrong order."], "caution": "The crystal's structure or ground state is in some doubt; see the notes after the results.", "values": {"filled_shells": {"Zr 4d": {"electrons_per_atom": 3.3, "centre_eV": -1.73, "lower_mark_eV": -5.2, "upper_mark_eV": -0.3}, "Ag 4d": {"electrons_per_atom": 9.7, "centre_eV": -5.37, "lower_mark_eV": -5.9, "upper_mark_eV": -4.5}, "Zn 3d": {"electrons_per_atom": 9.9, "centre_eV": -7.33, "lower_mark_eV": -7.5, "upper_mark_eV": -7.2}}, "states_at_the_fermi_level_per_eV_per_atom": 0.68, "mean_states_per_eV_per_atom_in_ranges_from_the_fermi_level": {"−1.5 to 0 eV": 0.82, "−0.3 to 0 eV": 0.69, "0 to 0.3 eV": 0.7, "0 to 1.5 eV": 0.82}, "shares_at_the_fermi_level_percent": {"Zr 4d": 74, "Ag 4d": 4, "the rest": 22}, "states_at_the_fermi_level_per_eV_per_atom_of_its_element": {"Zr 4d": 1.01, "Ag 4d": 0.087, "Zn 3d": 0.008}}, "structure": {"cell": {"a": 3.351, "c": 10.469}, "sites": [["Zr", "1a", 0, 0, 0], ["Zr", "2g", 0, 0, 0.3433], ["Ag", "2h", 0.5, 0.5, 0.176], ["Zn", "1d", 0.5, 0.5, 0.5]], "relaxed_in": "r²SCAN", "starting_structure": "a calculated one from the Alexandria database"}, "ground_state": {"method": "r²SCAN", "program": "our DFT code", "energy_above_hull_meV_per_atom": 104, "magnetic_order": "ferromagnetic", "kind_of_order_is_decided_in_this_method": false}, "notes_on_the_results": {"notes": ["Within 1.5 eV of the Fermi level the density of states, per eV and atom and averaged over about 0.1 eV, is highest (1.03) at −0.70 eV. Within 1.5 eV of the Fermi level it is lowest (0.54) at the lower end of that range.", "The remaining notes are on the crystal's structure and ground state.", "The magnetic order is undecided, since the lowest states are too close to rank with confidence."]}, "run_times": {"this_property": ["Our DFT code, r²SCAN single point with density of states (6 atoms, 484 k-points, 2,800-point k-mesh for the density of states, spin-polarised): 45 s on 16 vCPUs (Intel Xeon)."]}}